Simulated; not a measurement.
{"formula": "Na2Ti3O7", "space_group": "P2_1/m", "property": "the optical frequencies, with the atoms that move in each", "method": {"name": "lattice dynamics at Γ, starting from the crystal as relaxed in LAK", "program": "VASP 6.6.1", "run_in": "LAK", "as_run": ["VASP calculated the vibrations at Γ from displacements in LAK, for the relaxed crystal."], "in_general": "The harmonic frequencies at the zone centre of the primitive cell are calculated in the ground state's own method and magnetic order, for a metal or an insulator. They leave out the longitudinal shift, anharmonicity and the rest of the zone, so they can't show that a crystal is stable. Against 15 or more crystals' measurements, r²SCAN's and HSE06's highest frequency was typically 2 or 3% off, more if soft. Our DFT code gives the force constants, or VASP the forces on displaced atoms, from which our own scripts take them. The scripts impose the crystal's symmetry and the acoustic sum rule, and find the modes."}, "notes": ["VASP calculated the vibrations at Γ from displacements in LAK, for the relaxed crystal."], "structure": {"cell": {"a": 8.588, "b": 3.792, "c": 9.21, "beta": 102.07}, "sites": [["Na", "2e", -0.0002, 0.25, 0.1549], ["Na", "2e", 0.1842, 0.25, 0.6019], ["Ti", "2e", 0.5316, 0.25, 0.2802], ["Ti", "2e", 0.6495, 0.25, 0.9857], ["Ti", "2e", 0.7514, 0.25, 0.6743], ["O", "2e", 0.3046, 0.25, 0.3173], ["O", "2e", 0.4154, 0.25, 0.0444], ["O", "2e", 0.5146, 0.25, 0.7526], ["O", "2e", 0.6557, 0.25, 0.4607], ["O", "2e", 0.7209, 0.25, 0.1879], ["O", "2e", 0.8267, 0.25, 0.9103], ["O", "2e", 0.948, 0.25, 0.6605]], "relaxed_in": "LAK", "starting_structure": "a measured one from the Crystallography Open Database"}, "values": {"lowest_optical_vibration_at_Γ_in_cm⁻¹": 59, "highest_vibration_at_Γ_without_the_longitudinal_shift_in_cm⁻¹": 909}, "notes_on_the_results": {"notes": ["Optical vibrations at Γ in cm⁻¹, each with the element that has the largest share of its kinetic energy: 59 (86% Na), 60 (91% Na), 96 (41% Na), 110 (62% Ti), 111 (87% Na), 113 (80% Na), 118 (72% Na), 120 (45% Na), 136 (67% Na), 144 (54% O), 149 (45% Na), 152 (51% O), 155 (73% Na), 168 (35% Na), 173 (73% Ti), 192 (47% O), 196 (62% Ti), 196 (65% Ti), 201 (67% Na), 215 (45% O), 220 (75% O), 220 (65% O), 221 (80% O), 229 (36% O), 230 (53% Na), 255 (70% O), 258 (62% O), 260 (37% Na), 260 (70% O), 278 (78% O), 279 (56% Ti), 280 (49% Ti), 284 (60% O), 285 (90% O), 288 (71% O), 289 (67% O), 299 (64% O), 304 (46% Ti), 312 (50% O), 312 (72% O), 325 (78% O), 335 (60% O), 352 (76% O), 377 (86% O), 380 (88% O), 392 (91% O), 400 (63% O), 434 (88% O), 446 (87% O), 465 (96% O), 470 (89% O), 478 (89% O), 487 (83% O), 500 (85% O), 517 (93% O), 536 (69% O), 560 (81% O), 562 (72% O), 577 (96% O), 622 (98% O), 647 (99% O), 661 (67% O), 683 (69% O), 720 (90% O), 743 (90% O), 821 (79% O), 836 (80% O), 891 (77% O), 909 (82% O). In a polar crystal these are the transverse frequencies.", "Each element's frequency in cm⁻¹, if one of its atoms moved in every primitive cell, all in step, with the other atoms held, as a root mean square over sites and directions: Na 173, Ti 353 and O 465. That leaves out the forces between an atom and its own copies, the nearest 3.8 Å away, so an atom that moved alone could be far faster. The root mean square of all the frequencies at Γ, with the three acoustic ones as zero, is 403 cm⁻¹."]}, "run_times": {"this_calculation": ["VASP, LAK forces in one displaced cell for Γ phonons, 48 runs (24 atoms, 36 k-points): 2.6 to 5.4 min each on 16 vCPUs, summing to 3.0 h."]}}